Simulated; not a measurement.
{"title": "the dangling bond of (*Si)₂(*SiCl)Si• taking F from XeF₂, on Si(100)-(2×1), with one Cl on each dimer atom", "sort": "a dangling bond's halogenation", "process": "chemical etching, by neutral molecules or atoms in a vacuum, with no ions, light or solvent", "equation": "(*Si)₂(*SiCl)Si• + XeF₂(g) → (*Si)₂(*SiCl)SiF + XeF(g)", "notation": "A star marks an atom that is bound to the rest of the solid, a dot a dangling bond, and (g) one molecule or atom in the gas.", "surface": "Si(100)-(2×1), with one Cl on each dimer atom. On the reacting Si atom, Cl was taken off, which leaves a dangling bond.", "molecules": ["XeF₂, xenon difluoride"], "series": [{"series": "A dangling bond takes a halogen from a molecule (the surface: Si(100)-(2×1), with one Cl on each dimer atom; the site: 1; the atom's end groups: none; the atom's bonds to the solid: 3)", "what_changes": "the etchant", "here": "XeF₂"}, {"series": "A dangling bond takes a halogen from a molecule (the etchant: XeF₂; the atom's end groups: none; the atom's bonds to the solid: 3)", "what_changes": "the surface and its site", "here": "Si(100)-(2×1), with one Cl on each dimer atom; site 1; (*Si)₂(*SiCl)Si"}], "method": {"slab": "The slab was cut from the bulk crystal, with 7 atomic layers and an H-capped back. The lowest 2 layers and their H are held. For this record DFT relaxed all but the 32 held atoms of the slab's 79 (Si₅₆H₁₆Cl₇), in a periodic cell of 10.87 by 10.87 Å at 90° (1.18 nm²) that is 30 Å high. The cell's sides and the held atoms' places were set beforehand, with our DFT code, another plane-wave PAW code.", "dft": "Plane-wave PAW DFT in VASP 6.6.1, with a cutoff of 500 eV, a 2×2 mesh of k-points shifted from Γ by 0.5 and 0.5 of a step, Gaussian smearing of 0.01 eV and a dipole correction. Each gas is one molecule in a box, at the same cutoff. The PAW datasets are VASP's Cl_h, F_GW_new, H_GW, Si and Xe_GW, whose projectors are applied in real space on slabs. Structures were converged on r²SCAN+rVV10's own forces, to 0.03 eV/Å unless a doubt says otherwise, by our optimiser, in which a learned potential only chooses the next point. Each energy is then a single point from a fresh start, with its total moment held at a whole number. Where a closed shell on a slab had orbitals that polarise easily, or a narrow gap, a start with opposed moments was tried too, and a triplet if that won, if the gap was narrow or, in r²SCAN+rVV10, if one atom had filled and empty levels close together. A molecule with a small gap was tried at other total moments. Other methods began from r²SCAN+rVV10's moments, and on a slab kept an open shell's total. The lowest state is given, and that search can miss a lower one. The values in HSE06-D3(BJ), rev-vdW-DF2 and RPBE are such single points on r²SCAN+rVV10's structures, and not those methods' own minima or saddles. RPBE has no dispersion term, so can put a state that dispersion binds, as it does a large adsorbed molecule, far too high. Short launches in RPBE start each run, seed its spins, and print the charges of r²SCAN+rVV10's orbitals, which they then hold still. Their energies and forces, of which VASP can warn, aren't used. HSE06's exact exchange is on VASP's coarser grid (PRECFOCK = Fast), which by an estimate puts about 1% of such cases off by 0.02 to 0.05 eV, or over 10% of a small value.", "search": "Paths were searched with the potential PET-MAD (PET-MAD-S 1.6, learned from r²SCAN without spin), with D3(BJ) added. From 1 choice of reacting atoms it relaxed 80 poses with the bonds half made, tried to climb from 16 of them to saddles, and drove the bonds from 10 other starts, and found 10 paths, repeats included. One of the lowest paths was then tried in DFT. A lower path, or another reaction altogether, may exist. Any barrier between the gas and the path's start wasn't searched for in DFT. Beside those counts, a second search from 40 new starts, with another learned potential, offered DFT no further path. The lowest product was also sought by a second search, from new starts.", "clusters": "A value “on a cluster” is the slab's in HSE06-D3(BJ), plus the named method's less HSE06-D3(BJ)'s on H9F2Si4Xe, which is cut from each structure around the reacting atoms, with H on its 9 cut bonds. A gas is its own cluster. Those runs are PySCF's, all-electron and scalar-relativistic (X2C), with density fitting and no counterpoise correction. The functionals are in x2c-TZVPPall with added diffuse functions, and the VV10 and rVV10 terms are evaluated on densities that were converged without them. CCSD(T) is on restricted Hartree–Fock orbitals in x2c-TZVPPall, with a frozen core, and without the empty natural orbitals that MP2 and HSE06 hardly fill. MP2 adds those orbitals and the step to x2c-QZVPPall with diffuse functions, without extrapolating. Whatever the cluster leaves out, such as most of a molecule's binding by dispersion, stays the hybrid's. As a test of the cut, the change from r²SCAN+rVV10 to HSE06-D3(BJ) in the reaction energy differs by 0.10 eV between cluster and slab, or 3% of that value. In six steps of deposition, ωB97M-V's values on a cluster lay a mean 0.07 eV (6%) from its values on the whole slab in our DFT code, mostly binding more, and 0.19 eV (25%) for one adsorption.", "zero_point_terms": "They are harmonic, from the vibrations of 7 atoms at and around the reacting bonds, with all the others held. DFT's are from central differences of 0.03 Å, which soften the turning of an X–H, so that a free H₂'s or HF's reads up to about 200i cm⁻¹. "}, "known_errors": ["For five abstractions of H from silanes and germane by H or Br atoms in the gas, whose measured activation energies are 0.03 to 0.22 eV, r²SCAN+rVV10 and HSE06-D3(BJ) gave no barrier, and CCSD(T) on r²SCAN+rVV10's paths was 67% too low, so all missed our mark. These checks, and any counts of repeated searches, are from calculations in our DFT code, another code. The quickest 26 of 28 steps that were searched afresh in both codes had the same sort of outcome, though in one a search found only a part of the path. Their r²SCAN+rVV10 barriers and other energies differed by a mean 0.018 eV (under 2%), and by at most 0.05 eV but for two reaction energies (0.13 and 0.28 eV), whose searches probably found different products. The other 2 weren't compared.", "In a random 44 steps with a whole barrier, a harder search from another seed moved that by a mean 0.04 eV (3%), and lowered no highest saddle by over 0.05 eV, but in two it found only a barrier 0.3 or 0.5 eV (5 or 48%) higher. Of eight with a partial or stray path, it lowered one by 1.05 eV (75% of those barriers' mean). Of 11 with no barrier, it gave a saddle in one. ", "Energies are electronic ones, extrapolated to no smearing, with no zero-point, thermal or entropy terms and no spin–orbit coupling. They hold for this slab and coverage, and the slab's size wasn't varied for this case."], "doubts": ["Semilocal DFT spreads an unpaired electron too widely, which usually lowers a radical's barriers, and can remove them."], "reacting_bonds": {"mechanism_searched": "The reacting Si atom takes F from the molecule, whose rest leaves as a radical.", "site_and_mechanism": "directly", "bonds_to_form": ["Si49–F81"], "bonds_to_break": ["F81–Xe80"]}, "outcome": "No barrier was found along this path. DFT followed it downhill to the reacted state. It starts 0.21 eV below the reactants apart, with the gas's nearest atom 3.3 Å from one of the surface's. The step's largest rise is from the path's end to the products apart.", "values": [{"quantity": "barrier from the path's start to its end", "definition": "No saddle was found, in r²SCAN+rVV10. The other methods didn't test that.", "eV": {"r²SCAN+rVV10": 0.0}}, {"quantity": "largest rise", "definition": "Each method's own largest rise from one state to a later one, between the reactants and the products, among the states that it calculated. In r²SCAN+rVV10 it's from the path's end to the products apart.", "eV": {"r²SCAN+rVV10": 0.18, "CCSD(T) on a cluster": 0.18, "HSE06-D3(BJ)": 0.21, "rev-vdW-DF2": 0.18, "RPBE": 0.0, "ωB97M-V on a cluster": 0.19}, "agreement": "The slab's 3 methods with dispersion span 0.03 eV, or 17% of r²SCAN+rVV10's value.", "zero_point_term_to_add_eV": {"r²SCAN+rVV10": -0.01}}, {"quantity": "reaction energy", "definition": "The energy of the products apart less that of the reactants apart. It's negative where the step releases energy. The surface after was relaxed from this path's end, and may not be in its lowest form.", "eV": {"r²SCAN+rVV10": -3.22, "CCSD(T) on a cluster": -3.18, "HSE06-D3(BJ)": -3.21, "rev-vdW-DF2": -2.91, "RPBE": -2.91, "ωB97M-V on a cluster": -3.44}, "agreement": "The slab's 3 methods with dispersion agree on the sign, and span 0.31 eV, or 10% of r²SCAN+rVV10's value. RPBE, without dispersion, has the same sign as r²SCAN+rVV10.", "zero_point_term_to_add_eV": {"r²SCAN+rVV10": 0.0}}, {"quantity": "reaction energy before anything leaves", "definition": "The energy of the path's end less that of the reactants apart.", "eV": {"r²SCAN+rVV10": -3.4, "CCSD(T) on a cluster": -3.36, "HSE06-D3(BJ)": -3.42, "rev-vdW-DF2": -3.09, "RPBE": -2.85, "ωB97M-V on a cluster": -3.63}, "agreement": "The slab's 3 methods with dispersion agree on the sign, and span 0.33 eV, or 10% of r²SCAN+rVV10's value. RPBE, without dispersion, has the same sign as r²SCAN+rVV10.", "zero_point_term_to_add_eV": {"r²SCAN+rVV10": 0.01}}, {"quantity": "desorption energy of what leaves", "definition": "The energy of the products apart less that of the path's end. It includes the surface's relaxation afterwards, and no barrier to it was searched for.", "eV": {"r²SCAN+rVV10": 0.18, "CCSD(T) on a cluster": 0.18, "HSE06-D3(BJ)": 0.21, "rev-vdW-DF2": 0.18, "RPBE": -0.06, "ωB97M-V on a cluster": 0.19}, "agreement": "The slab's 3 methods with dispersion agree on the sign, and span 0.03 eV, or 17% of r²SCAN+rVV10's value. RPBE, without dispersion, has the opposite sign to r²SCAN+rVV10.", "zero_point_term_to_add_eV": {"r²SCAN+rVV10": -0.01}}], "notes": ["A separate search over sites and conformers found no product of this equation alone that lies more than 0.05 eV below this path's."], "states": {"about": "All of these are r²SCAN+rVV10's, unless a key names another method. An atom's number is its place in the cell, and a bonded neighbour is any atom within about 1.3 times the sum of the covalent radii, which at a saddle can be a mere contact. Energies count from the surface before the step, with any arriving gas far away. An atom's moment is that within its Voronoi cell. A slab's gap and edges are those of the whole thin slab at its k-points, surface states and underside included, so they aren't the material's own. Those points omit Γ, so they can overstate even the slab's gap, and serve only to compare states. Where a molecule has no bound empty level, its LUMO is a state of its box. The dipole is the whole cell's, and is positive where its positive end is on top. Bader's charges are left out where their basins were doubtful, and on a slab with covalent bonds between like atoms, where their signs can mislead. Hirshfeld's are on another scale, and are usually several times smaller. ", "in_order": [{"state": "the surface before the step", "is": "a minimum", "bonded_neighbours_Å": {"Si49": "Si41 2.34, Si48 2.34, Si52 2.40"}, "hirshfeld_charges_e": {"Si49": 0.04}, "moments_muB": {"cell": 1.0, "Si49": 0.67}, "gap_eV": {"r²SCAN+rVV10": 1.12, "HSE06-D3(BJ)": 1.48}, "band_edges_from_the_vacuum_eV": {"r²SCAN+rVV10": {"highest_filled": -6.04, "lowest_empty": -4.92}, "HSE06-D3(BJ)": {"highest_filled": -6.3, "lowest_empty": -4.83}}, "dipole_e_Å": -0.61}, {"state": "the arriving gas", "is": "a molecule of XeF₂", "lengths_Å": {"F81–Xe80": 2.0}, "bonded_neighbours_Å": {"Xe80": "F82 2.00, F81 2.00", "F81": "Xe80 2.00"}, "hirshfeld_charges_e": {"Xe80": 0.55, "F81": -0.28}, "homo_lumo_gap_eV": {"r²SCAN+rVV10": 4.63, "HSE06-D3(BJ)": 5.95}}, {"state": "the path's start", "is": "no minimum, but the point from which DFT's free relaxation began, as the potential's search placed it", "energy_eV": -0.21, "lengths_Å": {"Si49–F81": 3.33, "F81–Xe80": 2.01}}, {"state": "the path's end", "is": "a minimum", "energy_eV": -3.4, "lengths_Å": {"Si49–F81": 1.61, "F81–Xe80": 3.53}, "bonded_neighbours_Å": {"Si49": "F81 1.61, Si41 2.36, Si48 2.36, Si52 2.42", "Xe80": "F82 2.34", "F81": "Si49 1.61"}, "hirshfeld_charges_e": {"Si49": 0.18, "Xe80": 0.25, "F81": -0.19}, "moments_muB": {"cell": 1.0, "F82": 0.59, "Xe80": 0.39}, "gap_eV": {"r²SCAN+rVV10": 0.48, "HSE06-D3(BJ)": 1.31}, "dipole_e_Å": -0.83}, {"state": "the surface after the step", "is": "a minimum", "lengths_Å": {"Si49–F81": 1.6}, "bonded_neighbours_Å": {"Si49": "F81 1.60, Si41 2.35, Si48 2.35, Si52 2.42", "F81": "Si49 1.60"}, "hirshfeld_charges_e": {"Si49": 0.18, "F81": -0.19}, "gap_eV": {"r²SCAN+rVV10": 1.5, "HSE06-D3(BJ)": 1.95}, "band_edges_from_the_vacuum_eV": {"r²SCAN+rVV10": {"highest_filled": -6.27, "lowest_empty": -4.77}, "HSE06-D3(BJ)": {"highest_filled": -6.61, "lowest_empty": -4.66}}, "dipole_e_Å": -0.69}, {"state": "the leaving gas", "is": "a molecule of XeF", "bonded_neighbours_Å": {"Xe80": "F82 2.34"}, "hirshfeld_charges_e": {"Xe80": 0.25}, "moments_muB": {"molecule": 1.0, "F82": 0.61, "Xe80": 0.39}, "homo_lumo_gap_eV": {"r²SCAN+rVV10": 2.29, "HSE06-D3(BJ)": 3.51}}]}, "structures": {"about": "Positions in Å of the reacting groups and the atoms that hold them, with the vacuum along +z. The minima and saddles are r²SCAN+rVV10's. The slab is periodic in its plane, so two bonded atoms may be printed a cell apart.", "the path's start": "Si41 4.13 6.72 13.73; Si48 1.43 4.02 13.73; Si49 3.22 4.93 14.93; Si52 4.92 3.23 14.94; Xe80 2.90 3.94 20.15; F81 2.89 4.52 18.23; F82 2.90 3.37 22.07", "the path's end": "Si41 4.14 6.73 13.72; Si48 1.42 4.01 13.73; Si49 3.23 4.93 14.93; Si52 4.94 3.22 14.92; Xe80 2.76 3.58 19.53; F81 2.86 5.31 16.44; F82 1.04 2.12 20.10"}, "run_times": ["search for the step's paths with the learned potential PET-MAD and D3(BJ) (82 atoms): 754 s on 16 vCPUs (AMD EPYC).", "starts for a second search with the learned potential PET-MAD and D3(BJ) (82 atoms): 241 s on 8 vCPUs (AMD EPYC).", "searches for saddles and their ends with a learned potential, and not DFT (82 atoms): 16 s on one shared H100.", "search for the lowest product with the learned potential PET-MAD and D3(BJ) (82 atoms): 138 s on 16 vCPUs (AMD EPYC).", "first guesses at the step's saddles with the learned potential PET-MAD and D3(BJ) (82 atoms): 279 s on 16 vCPUs (AMD EPYC).", "relaxations with a learned potential, and not DFT (80 atoms): 4 s on one shared H100.", "checks of the proposed structures with the learned potential PET-MAD and D3(BJ) (82 atoms): 22 s on 8 vCPUs (AMD EPYC).", "single points of a molecule or a capped cluster in HSE06-D3(BJ), ωB97M-V, r²SCAN+rVV10, in a triple-zeta basis, in PySCF, 5 runs (2 to 16 atoms): 37 to 400 s each on 8 vCPUs (AMD EPYC, Intel Xeon).", "CCSD(T) of a molecule or a capped cluster in a triple-zeta basis, with MP2 in a quadruple-zeta one, in PySCF, 2 runs (13 to 16 atoms): 178 to 4,136 s each on 16 vCPUs (AMD EPYC).", "CCSD(T) of a molecule or a capped cluster in a triple-zeta basis, with MP2 in a quadruple-zeta one, in PySCF, 3 runs (2 to 14 atoms): 26 to 86 s each on 8 vCPUs (Intel Xeon)."]}